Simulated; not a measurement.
{"formula": "Bi2Se3", "space_group": "C2/m", "property": "point defect", "of": {"defect": "Bi vacancy", "site": ["Bi", "4i", 0.0217, 0, 0.2916]}, "method": {"name": "r²SCAN+rVV10 supercell at one k-point, searched from several starting structures in PBEsol, corrected for its size, and set against HSE06's band edges", "program": "VASP 6.6.1, with our DFT code for the band edges and the permittivity, and pydefect 0.10.1 for the correction", "known_error": "This sort of defect wasn't checked systematically, but donors' levels deeper than 0.1 eV were 0.4 eV from measured ones on average, and anion vacancies' 0.6 eV; formation energies were 0.5 eV off for Schottky and Frenkel pairs, nearly all in halides, and a like calculation of neutral oxygen vacancies was 0.8 eV off."}, "notes": ["Charges from +3 to −3 were calculated, in a supercell of 50 atoms whose images lie 9.6 Å apart. There, at one mean-value k-point, away from Γ, VASP relaxed 36 defect structures with PBEsol, and then, with r²SCAN+rVV10, the best at each charge that the defect held. A relaxation stops, often at its first step in the second functional, once it is predicted to gain under 4 meV more in the first or 8 meV in the second, and that gain is counted. One that runs out of steps may have up to 50 meV left. The size correction (after Kumagai and Oba) uses a static permittivity of 14 to 81 by axis. Of two sites it is on the one that is lowest at a charge of −3, by 0.13 eV in PBEsol. Its other charges were started only there, and on another site its levels may differ.", "Only the nearest neighbours are listed, so longer bonds may be left out.", "The remaining notes are on the crystal's structure and ground state.", "The ground state's two gaps alone don't show whether spin–orbit coupling has inverted the bands.", "Without spin–orbit coupling, the gap in r²SCAN+rVV10 of a compound of Pb, Bi or Po can be far wider than the real one, as it is in PbTe and Bi₂Te₃.", "With spin–orbit coupling a gap in r²SCAN+rVV10 is usually too narrow, unless the bands are inverted, so it needn't be nearer the real one than the gap without."], "values": {"host_band_gap_eV": 0.84, "stable_charges": [3, 1, -3], "transition_levels": [{"charges": "+3/+1", "above_valence_band_eV": 0.28, "below_conduction_band_eV": 0.57}, {"charges": "+1/-3", "above_valence_band_eV": 0.59, "below_conduction_band_eV": 0.25}], "formation_energy_with_fermi_level_at_valence_band_top_eV": {"+3": -0.06, "+2": 0.51, "+1": 0.49, "-1": 1.92, "-3": 2.87}, "formation_energy_with_fermi_level_in_mid_gap_eV": 0.91, "growth_for_these_energies": {"favours_the_defect": "most", "chemical_potentials_from_elements_at_0_K_eV": {"Bi": -0.62}, "in_equilibrium_with": ["solid BiSe₂ from the Materials Project"]}, "opposite_growth": {"chemical_potentials_from_elements_at_0_K_eV": {"Bi": -0.43}, "in_equilibrium_with": ["solid Bi₈Se₉ from the Materials Project"], "adds_to_formation_energy_eV": 0.19}}, "structure": {"cell": {"a": 14.923, "b": 4.044, "c": 9.557, "beta": 93.8}, "sites": [["Bi", "4i", 0.0217, 0, 0.2916], ["Bi", "4i", 0.2331, 0, 0.6989], ["Se", "4i", 0.1705, 0, 0.1391], ["Se", "4i", 0.3597, 0, 0.5049], ["Se", "4i", 0.4323, 0, 0.1439]], "relaxed_in": "r²SCAN+rVV10", "starting_structure": "a calculated one from the Materials Cloud three-dimensional crystals database, as copied in the data set Massive Atomic Diversity"}, "ground_state": {"method": "r²SCAN+rVV10", "program": "our DFT code", "energy_above_hull_meV_per_atom": 62, "magnetic_order": "none"}, "notes_on_the_results": {"notes": ["Aligned by the mean electrostatic potential, HSE06's valence-band top lies 0.17 eV below r²SCAN+rVV10's, and its conduction-band bottom 0.09 eV above r²SCAN+rVV10's, whose gap is 0.59 eV with the supercell's settings. These values leave out spin–orbit coupling, which narrows the ground state's gap by 0.23 eV. Unless it is said below, a deep level stays put while those edges move, so its depth changes by that edge's shift.", "The level (+3/+1) takes more than one electron at once (negative U), and there the charge +2 lies 0.30 eV higher. The level (+1/−3) takes more than one electron at once (negative U), and there the charge 0 lies 0.25 eV higher by a hydrogen-like estimate, −1 lies 0.23 eV higher and −2 lies 0.53 eV higher by a hydrogen-like estimate.", "At a charge of −3, its 5 nearest Se (at first 2.74 to 3.25 Å away) move by up to 0.3 Å outwards and 0.2 Å inwards. At a charge of +1, one Se atom nearby moves 2.6 Å, into the empty site, and then has 2 Se at 2.35 to 2.39 Å. At a charge of +3, one Se atom nearby moves 2.5 Å, into the empty site, and then has 2 Se at 2.35 Å, and 4 atoms have between them formed 3 Se–Se bonds of 2.33 to 2.38 Å.", "At a charge of −1 it or the atoms near it can rearrange, but the best such structure that was found misses being stable by 0.23 eV where it comes nearest: one Se atom nearby moves 2.2 Å towards the site, and then has 1 Se at 2.36 Å and 1 Bi at 2.80 Å.", "At a charge of +2 the defect can capture a hole from the valence-band top, which frees 0.58 eV. Its luminescence isn't settled, since with the atoms held the charge of +3 didn't stay on the defect, so these numbers are only for information. The atoms then move, by 11.4 amu^½ Å in mass-weighted distance, and give 0.50 eV to phonons, so the emission peaks at 0.08 eV. By the forces that set off that motion, the phonons' mean energy is 5 meV, and so the Huang–Rhys factor is 105. That makes the band 0.11 eV wide at half its height in the cold, and 0.38 eV at 300 K. The two states' parabolas cross 0.00 eV up, which is the classical barrier to capture without light. Any error in HSE06's gap passes into these energies. This capture is at the level (+3/+2), 0.58 eV above the valence-band top and 0.27 eV below the conduction-band bottom. That isn't among the levels above, since the state at a charge of +2 misses being stable by 0.30 eV where it comes nearest. In that state, with one unpaired electron and 40% of the atoms' spin on two Se, one Se atom nearby moves 2.6 Å, into the empty site, and then has 2 Se at 2.33 to 2.37 Å.", "At a charge of +1 and −1 at least one starting structure didn't settle, or rearranged the whole cell, and is left out. At a charge of −1 or above, the vacancy's holes can bond the anions around it in many ways. So further starting structures brought those anions together, or moved one towards the empty site. The most promising new structures, if any, were also relaxed in r²SCAN+rVV10, and count where it finds them clearly lower. A still lower one isn't ruled out. That near the valence-band top, and at so high a charge, (+3/+1) may not lie in the gap at all, given the error of the correction for the cell's size. That near the conduction-band bottom, and at so high a charge, (+1/−3) may not lie in the gap at all, given the error of the correction for the cell's size.", "With the Fermi level less than 0.02 eV above the valence-band top its energy is below zero, so it would form until it had pushed the Fermi level back.", "The remaining notes are on the crystal's structure and ground state.", "The crystal lies 62 meV per atom above another structure of this formula, a measured one (COD 9011965) in space group R-3m."]}, "run_times": {"this_property": ["Our DFT code, r²SCAN single point, 2 runs (10 atoms): 9 s (40 k-points) and 14 s (144 k-points) on 4 vCPUs (AMD EPYC).", "Our DFT code, r²SCAN single point with band energies (10 atoms, 96 k-points, bands at 140 k-points): 14 s on 16 vCPUs (AMD EPYC).", "Our DFT code, r²SCAN single point with band energies, 5 runs (10 atoms): from 15 s (81 k-points, bands at 4 k-points) to 21 s (96 k-points, bands at 39 k-points) on 4 vCPUs (AMD EPYC), summing to 87 s.", "Our DFT code, HSE06 single point with band energies (10 atoms, 60 k-points, bands at 6 k-points): 3.0 min on 16 vCPUs (AMD EPYC).", "Our DFT code, r²SCAN DFPT Γ-point phonons, permittivity and Born charges with their ground state (10 atoms, 144 k-points, further k-points of its own for the field's response): 2.1 min on 16 vCPUs (AMD EPYC).", "pydefect, finite-size charge corrections, 44 runs: 2 to 4 s each on 4 vCPUs, summing to 1.9 min.", "Its runs, timed or not, include those on the perfect crystal, and any on an element, but not those behind its hull of competing phases."]}}